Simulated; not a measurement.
{"formula": "CuInO2", "space_group": "R-3m", "property": "point defect", "of": {"defect": "N on O's site"}, "method": {"name": "r²SCAN supercell at one k-point, searched from several starting structures in PBEsol, corrected for its size, and set against HSE06's band edges", "program": "VASP 6.6.1, with our DFT code for the band edges and the permittivity, and pydefect 0.10.1 for the correction", "known_error": "Twenty-four acceptors' levels were 0.26 eV from measured ones on average, and mostly too deep; formation energies were 0.5 eV off for Schottky and Frenkel pairs, nearly all in halides, and a like calculation of neutral oxygen vacancies was 0.8 eV off."}, "notes": ["Charges from +1 to −1 were calculated, in a supercell of 64 atoms whose images lie 9.6 Å apart. There, at one mean-value k-point, away from Γ, VASP relaxed six defect structures with PBEsol, and then, with r²SCAN, the best at each charge that the defect held. A relaxation stops, often at its first step in the second functional, once it is predicted to gain under 4 meV more in the first or 8 meV in the second, and that gain is counted. One that runs out of steps may have up to 50 meV left. The size correction (after Kumagai and Oba) uses a static permittivity of 6.7 to 9.0 by axis.", "N₂ and O₂ are taken as no richer than at 1000 K and 1 bar, and all else is at 0 K.", "Only the nearest neighbours are listed, so longer bonds may be left out.", "The remaining notes are on the crystal's structure and ground state.", "r²SCAN binds monovalent Cu in oxides too weakly against divalent Cu and the metal, by about 0.1 eV for each Cu atom in our test against measurement. So it makes Cu₂O unstable against CuO and Cu, though the real one is stable.", "r²SCAN puts Cu's and Ag's filled d levels too high, so such a compound's gap is typically 0.8 to 1.5 eV too narrow, and can close."], "caution": "Some of these results are doubtful; see the notes after them.", "values": {"host_band_gap_eV": 1.69, "stable_charges": [0, -1], "further_charges_may_be_stable": true, "transition_levels": [{"charges": "0/-1", "above_valence_band_eV": null, "below_conduction_band_eV": null}], "formation_energy_with_fermi_level_at_valence_band_top_eV": {"0": null, "-1": 4.38}, "formation_energy_with_fermi_level_in_mid_gap_eV": 3.54, "growth_for_these_energies": {"favours_the_defect": "most", "chemical_potentials_from_elements_at_0_K_eV": {"N": -1.03, "O": -1.54}, "in_equilibrium_with": ["the phases into which the crystal would decompose, in its place", "elemental Cu", "N₂ gas at 1000 K and 1 bar", "solid In₂O₃ from the Materials Project"]}}, "structure": {"cell": {"a": 3.307, "c": 17.318}, "sites": [["Cu", "3a", 0, 0, 0], ["In", "3b", 0, 0, 0.5], ["O", "6c", 0, 0, 0.1056]], "relaxed_in": "r²SCAN", "starting_structure": "a measured one from the Crystallography Open Database"}, "ground_state": {"method": "r²SCAN", "program": "our DFT code", "energy_above_hull_meV_per_atom": 21, "magnetic_order": "none"}, "notes_on_the_results": {"notes": ["Aligned by the mean electrostatic potential, HSE06's valence-band top lies 0.78 eV below r²SCAN's, and its conduction-band bottom 0.20 eV above r²SCAN's, whose gap is 0.70 eV with the supercell's settings. Unless it is said below, a deep level stays put while those edges move, so its depth changes by that edge's shift.", "The level (0/−1) isn't settled: at a charge of 0, no state was found that holds its hole, but with a calculated band mass of 3.2 free-electron masses that would be bound too tightly for a hydrogen-like model. It isn't known whether the defect can turn positive.", "At a charge of −1, it has 1 Cu at 1.80 Å and 3 In at 2.13 Å, where O had 1 Cu at 1.83 Å and 3 In at 2.18 Å.", "These energies put the crystal 21 meV per atom above its competing phases of other formulas, which is within the functional's error, so it is taken as level with them, which narrows the chemical potentials' range or fixes them.", "These further numbers aren't settled. With a calculated band mass of 3.2 free-electron masses, a hydrogen-like model would bind the hole at a charge of 0 by roughly 0.65 eV, though it doesn't hold for so tight an orbit.", "These numbers aren't settled, and are only for information. With the Fermi level at the valence-band top, the formation energy came out at 4.13 eV or less at a charge of 0. A bound isn't a run's energy, but that of the next charge with a weakly bound carrier added."]}, "run_times": {"this_property": ["Our DFT code, r²SCAN single point (4 atoms, 196 k-points): 5 s on 4 vCPUs (AMD EPYC).", "Our DFT code, HSE06 single point with band energies (4 atoms, 256 k-points, bands at 2 k-points): 20 s on 16 vCPUs (AMD EPYC).", "Our DFT code, r²SCAN single point with band energies (4 atoms, 432 k-points, bands at 4 k-points): 5 s on 4 vCPUs (AMD EPYC).", "Our DFT code, r²SCAN DFPT Γ-point phonons, permittivity and Born charges with their ground state (4 atoms, 500 k-points, further k-points of its own for the field's response): 23 s on 16 vCPUs (AMD EPYC).", "pydefect, finite-size charge corrections, 10 runs: 2 to 4 s each on 4 vCPUs (AMD EPYC), summing to 23 s.", "Its runs, timed or not, include those on the perfect crystal, and any on an element, but not those behind its hull of competing phases."]}}